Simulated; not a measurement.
{"step": "Ru(CH3)Cl3* → RuCl3* + CH3*", "face": "RuAl(110)", "about": "Part of a network of reactions for the thermal atomic layer deposition of RuAl on itself. The slab was cut from the crystal at rev-vdW-DF2's lattice (a = 2.993 Å), and is 6.3 Å thick, with its lowest 50% of atoms held and Al and Ru outermost. In rev-vdW-DF2 its surface energy is 42% above that of the lowest face that was tried, (100), at chemical potentials midway between those of the film's equilibria with its two neighbouring solids. In rev-vdW-DF2's tests of this slab with Cl, CO and an adatom, a finer k-mesh than the energies' moved an energy of adsorption by up to 0.007 eV (0.4%), a wider cell (where the site was the same) by 0.01 eV (0.6%), and more held layers by 0.05 eV (2.7%), where the percentages are of those energies' mean size. The clean slab has no moment in rev-vdW-DF2, but r²SCAN+rVV10 has a magnetic state that is 1 meV an atom lower, which isn't used.", "method": "Plane-wave PAW DFT in our DFT code. rev-vdW-DF2 made the structures and vibrations, from starts that learned potentials proposed, and r²SCAN+rVV10, optB88-vdW and RPBE are single points on those structures. optB88-vdW is close kin to rev-vdW-DF2, so their agreement shows little, and RPBE has no dispersion, so it binds large fragments too weakly. A star marks what is adsorbed. Each fragment is alone in its cell on a clean face, where a film that grows is crowded and rough. Energies are electronic, with no zero-point energy unless they say so. The slab is Al32Ru32, with its lowest 32 atoms held, in a cell of 1.01 nm² by 22.5 Å, with a dipole correction. Its k-mesh is 2×2 shifted for structures and 3×3 for energies, which are extrapolated from a Gaussian smearing of 0.2 eV. Each energy had a search for lower electronic states. rev-vdW-DF2's also tested for a magnet, and the other methods have spin only where it found one. Wavenumbers are with the slab held still, so by the reduced mass the stretch of a bond to one of its atoms is too low, by up to about half where that atom is much the lighter. Reactants and products are each at their lowest found, and apart, from runs that aren't among those timed here. Atoms count as bonded within 1.22 times the sum of their covalent radii plus 0.1 Å, and hollows of different stacking aren't told apart.", "search": "The learned potential PET-MAD began 18 scans and 40 guesses with the bonds half made, and refined the lowest, which it also tried at 24 other places. Another learned potential climbed from 32 copies of the lowest tops. DFT tried 2 of the lowest paths, and a lower one may exist. Moves between sites and conformers are taken to be faster than the step. One calculator jumped between all these structures, which is the likely cause of any warning on its trajectory's energy.", "known_errors": ["Against 15 barriers of small molecules on Ru, Rh, Ir and NiAl, derived from measurements (three are those of functionals that match molecular beams, one of them RPBE), the mean absolute error was 0.41 eV (46% of the mean size) in rev-vdW-DF2, 0.50 (55%) in r²SCAN+rVV10, 0.35 (39%) in optB88-vdW and 0.16 (18%) in RPBE. On average rev-vdW-DF2 put the 7 from the gas 0.56 eV (77%) too low, the 5 splittings on the surface 0.29 eV (31%) too low and the 3 recombinations 0.28 eV (22%) too high. In rev-vdW-DF2, 29 differences between them of over 0.2 eV (0.87 on average) were 58% off, and 86% had the right sign. So rev-vdW-DF2 missed our pass mark (0.2 eV and 25%, with differences under 50% off and 85% right in sign). RPBE met it. Trends between faces are barely tested. No measured case had a halogen, a precursor or a large ligand, or was on Mo or a silicide.", "In all 26 whole reactions that were checked against tabulated enthalpies (of metal halides, carbonyls and RuO₄), all four methods put the way from the gaseous precursor to the film too far uphill, by a mean 1.6 to 1.9 eV a molecule (47% to 57% of the mean size). Their spread doesn't show this error, and how it's shared among the steps is unknown.", "A random 162 steps were searched again on PET-MAD alone, about three times as hard and from another seed. In rev-vdW-DF2 its top was over 0.1 eV lower (about 14% of a typical barrier) in 24, and that much higher in 11. Only 10 of the lower ones were converged saddles that lead to the products, and those were at most 0.5 eV lower.", "As a test of the program alone, VASP made r²SCAN+rVV10 single points on the same structures for 1099 steps of smaller fragments without spin. Its barriers differed from our DFT code's by a mean 0.004 eV (0.6% of their mean size), and by at most 0.03."], "outcome": "The top is a saddle that was converged on DFT's forces, with a negative curvature along its mode. DFT relaxations from its two sides gave the structures before and after it. Those could stop at 0.05 eV/Å, so either may be a shelf and no true minimum.", "top_above_the_reactants_eV": {"rev-vdW-DF2": 0.69, "r²SCAN+rVV10": 0.73, "optB88-vdW": 0.7, "RPBE": 0.75, "range": "0.06 eV, 8% of their mean size (0.04 eV without RPBE)"}, "reaction_energy_eV": {"rev-vdW-DF2": 0.43, "r²SCAN+rVV10": 0.41, "optB88-vdW": 0.52, "RPBE": 0.57, "range": "0.16 eV, 33% of their mean size (0.11 eV without RPBE)", "signs": "agree"}, "rates": {"about": "By transition-state theory, at kT/h over the highest in free energy of the top and the two sides, with no tunnelling, diffusion or count of equivalent paths. Where two fragments meet, a constant is per site, and is to be multiplied by both coverages. The adsorbate's atoms vibrate harmonically on a rigid slab, with imaginary modes and those under 50 cm⁻¹ raised to that, which understates the entropy of what is loosely bound.", "°C": [200, 300, 400], "forward": {"rev-vdW-DF2_zero_point_change_to_the_top_eV": -0.05, "rev-vdW-DF2_prefactor_over_the_top_at_300_°C_per_s": "1.1e+13", "log10_rate_constant_per_s": {"rev-vdW-DF2": [6.2, 7.4, 8.3], "r²SCAN+rVV10": [5.8, 7.1, 8.0], "optB88-vdW": [6.1, 7.4, 8.3], "RPBE": [5.6, 6.9, 7.9], "range": [0.6, 0.5, 0.4], "range_without_RPBE": [0.4, 0.3, 0.3]}}, "backward": {"rev-vdW-DF2_zero_point_change_to_the_top_eV": 0.0, "rev-vdW-DF2_prefactor_over_the_top_at_300_°C_per_s": "4.8e+12", "log10_rate_constant_per_s": {"rev-vdW-DF2": [9.9, 10.4, 10.7], "r²SCAN+rVV10": [9.3, 9.9, 10.3], "optB88-vdW": [10.8, 11.1, 11.4], "RPBE": [10.8, 11.2, 11.4], "range": [1.5, 1.3, 1.1], "range_without_RPBE": [1.5, 1.2, 1.1]}}}, "in_rev-vdW-DF2": {"apart": {"Ru(CH3)Cl3*": "Ru to 1 Al and 2 Ru; C to 1 Ru; H to 1 Ru; Cl to 1 Ru (×3)", "RuCl3*": "Ru to 2 Al and 2 Ru; Cl to 1 Ru; Cl to 2 Ru (×2)", "CH3*": "C to 1 Al and 2 Ru"}, "along_the_path": {"before": {"eV_against_the_top_on_the_structures_mesh": -0.66, "parting_Ru1–C2_Å": 2.08, "bonded": "Ru to 1 Al and 2 Ru; C to 1 Ru; H to 1 Ru; Cl to 1 Ru (×3)"}, "top": {"eV_against_the_top_on_the_structures_mesh": 0.0, "parting_Ru1–C2_Å": 2.8, "bonded": "Ru to 1 Al and 2 Ru; C to 2 Ru; H to 1 Ru; Cl to 1 Ru (×3)"}, "after": {"eV_against_the_top_on_the_structures_mesh": -0.08, "parting_Ru1–C2_Å": 3.14, "bonded": "Ru to 1 Al and 2 Ru; C to 2 Ru; H to 1 Ru; Cl to 1 Ru (×3)"}}, "at_the_top": {"bonds_to_the_slab_Å": {"Ru1–Al(s)": [2.33], "Ru1–Ru(s)": [2.74, 3.14], "C2–Ru(s)": [2.14, 2.5], "H3–Ru(s)": [1.96], "Cl6–Ru(s)": [2.44], "Cl7–Ru(s)": [2.42], "Cl8–Ru(s)": [2.42]}, "own_bonds_Å": {"C2–H3": 1.16, "C2–H4": 1.12, "C2–H5": 1.1, "Ru1–Cl6": 2.4, "Ru1–Cl7": 2.35, "Ru1–Cl8": 2.35}, "bader_charge_e": -1.53, "bader_charges_e": {"Ru1": 0.13, "C2": -0.33, "H3": -0.02, "H4": 0.01, "H5": 0.04, "Cl6": -0.45, "Cl7": -0.46, "Cl8": -0.46}, "work_function_eV": {"clean": 4.91, "with_it": 5.03}, "d_band_centre_of_the_bonded_atoms_when_clean_eV": -0.83, "largest_move_of_a_slab_atom_Å": 0.28, "wavenumbers_cm-1": "103i 47 58 73 128 146 167 179 196 204 209 236 271 289 294 405 616 675 1218 1275 1379 2308 2733 2964", "structure_Å": "Ru1 0.00 0.00 1.96; C2 0.07 -2.80 1.91; H3 -0.61 -3.74 1.97; H4 -0.51 -2.12 2.58; H5 0.98 -3.09 2.47; Cl6 -0.14 2.38 2.28; Cl7 -2.30 -0.04 2.46; Cl8 2.28 0.14 2.54; Al(s) -0.02 0.66 -0.28; Ru(s) 0.80 -1.87 0.13; Ru(s) 2.52 0.50 0.16; Ru(s) -0.79 -4.26 0.08; Ru(s) -0.83 3.10 0.06; Ru(s) -2.58 0.53 0.13"}}, "run_times": ["a search for a fragment's poses with the learned potential PET-MAD (72 atoms): 375 s on 16 vCPUs (AMD EPYC).", "a search for a step's saddles with the learned potential PET-MAD (72 atoms): 742 s on 16 vCPUs (Intel Xeon).", "rev-vdW-DF2 search for a saddle and its ends in our DFT code, with the learned potential PET-MAD choosing the steps (72 atoms): 2,568 s on 16 vCPUs (Intel Xeon).", "rev-vdW-DF2 relaxation of a slab in our DFT code (64 atoms): 22 s on 16 vCPUs (AMD EPYC).", "rev-vdW-DF2 single point on a slab in our DFT code, with a search for lower electronic states, 3 runs (64 to 72 atoms): 40 to 566 s each on 16 vCPUs (AMD EPYC, Intel Xeon).", "r²SCAN+rVV10 single point on a slab in our DFT code, with a search for lower electronic states, 2 runs (64 to 72 atoms): 60 to 202 s each on 16 vCPUs (AMD EPYC, Intel Xeon).", "optB88-vdW single point on a slab in our DFT code, with a search for lower electronic states, 2 runs (64 to 72 atoms): 61 to 68 s each on 16 vCPUs (Intel Xeon).", "RPBE single point on a slab in our DFT code, with a search for lower electronic states, 2 runs (64 to 72 atoms): 22 to 24 s each on 16 vCPUs (AMD EPYC, Intel Xeon).", "searches for saddles and their ends with a learned potential, and not DFT (72 atoms): 26 s on one shared H100.", "rev-vdW-DF2 force constants of an adsorbate by finite differences in our DFT code, 2 runs (72 atoms): 448 to 1,446 s each on 16 vCPUs (Intel Xeon)."]}